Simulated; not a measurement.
{"formula": "Fe3Pt5", "space_group": "C2/c", "property": "electric field gradients and quadrupole couplings", "method": {"name": "r²SCAN", "program": "dft", "known_error": "These runs use the DFT code's usual PAW data, as the ground state did."}, "notes": ["The gradients are for atoms at rest. Vzz is the tensor's principal value of largest size. A site's number counts its element's sites in the structure's order.", "Spin–orbit coupling is left out, which can move the gradients at and beside Pt. In our tests it moved some heavy elements' by next to nothing, and Bi's in Bi₂Se₃ by over half.", "The gradients are those of the magnetic state, whose order, uneven filling of the orbitals or slight distortion can give a site a gradient or an asymmetry that the structure's symmetry forbids. Where it makes a site's atoms differ, the largest is given.", "The remaining notes are on the crystal's structure and ground state.", "r²SCAN puts the magnetic metals Cr, Fe and Co too low in energy beside many of their compounds, so one that has been made can seem unstable, most of all where that element is among its competing phases.", "r²SCAN can give a metal moments that are too large, or that the real one lacks, and can choose the wrong order."], "caution": "Some of these results are doubtful; see the notes after them.", "values": {"sites": {"Fe1": {"Vzz_1e21_V_per_m2": -2.62, "asymmetry": 0.6}, "Fe2": {"Vzz_1e21_V_per_m2": 1.37, "asymmetry": 0.64}, "Pt1": {"Vzz_1e21_V_per_m2": -5.76, "asymmetry": 0.53, "Vzz_axis": "at 42° to its shortest bond (to Fe)"}, "Pt2": {"Vzz_1e21_V_per_m2": -6.14, "asymmetry": 0.38, "Vzz_axis": "at 18° to its shortest bond (to Fe)"}, "Pt3": {"Vzz_1e21_V_per_m2": -4.84, "asymmetry": 0.93, "Vzz_axis": "at 50° to its shortest bond (to Fe)"}}}, "structure": {"cell": {"a": 10.469, "b": 9.508, "c": 5.193, "beta": 117.13}, "sites": [["Fe", "4e", 0, 0.0288, 0.25], ["Fe", "8f", 0.1221, 0.2979, 0.507], ["Pt", "4e", 0, 0.539, 0.25], ["Pt", "8f", 0.1217, 0.2045, 0.0237], ["Pt", "8f", 0.2408, 0.0504, 0.7274]], "relaxed_in": "r²SCAN", "starting_structure": "a calculated one from the Alexandria database"}, "ground_state": {"method": "r²SCAN", "program": "dft", "energy_above_hull_meV_per_atom": 42, "magnetic_order": "ferromagnetic"}, "notes_on_the_results": {"notes": ["At Pt3, a coarser mesh of k-points changes the gradient by 6%.", "By Löwdin's projections in the DFT code, Pt1's d orbitals hold 9.04 electrons, and dxy + dx²−y² − (dxz + dyz)/2 − dz² is +0.02, with z along the axis of Vzz; Pt2's d orbitals hold 9.06 electrons, and dxy + dx²−y² − (dxz + dyz)/2 − dz² is +0.04, with z along the axis of Vzz; Pt3's d orbitals hold 9.04 electrons, and dxy + dx²−y² − (dxz + dyz)/2 − dz² is +0.03, with z along the axis of Vzz. These counts move charge from anions to cations, so they compare only between sites with like neighbours, and to about 0.03 electron. A positive imbalance makes Vzz more positive, but uneven p orbitals, which aren't counted, often outweigh it.", "The gradient at Pt1, Pt2 and Pt3 is what is left of large parts that cancel.", "At Fe1 and Fe2, a coarser mesh of k-points may change the gradient by up to a quarter, or by 0.04 × 10²¹ V/m² where it is small.", "We haven't compared a gradient at Pt1, Pt2 and Pt3 with measurement, so the known error doesn't cover it.", "Where the asymmetry is near 1, Vzz's sign and axis say little.", "The remaining notes are on the crystal's structure and ground state.", "Another structure of this formula, one from Alexandria in space group Cmmm, lies 41 meV per atom below the crystal."]}, "run_times": {"this_property": ["r²SCAN single point with electric field gradients (16 atoms, 864 k-points, spin-polarised): 4.9 min on 16 vCPUs (Intel Xeon).", "r²SCAN single point with electric field gradients on a coarser k-mesh as a check (16 atoms, 486 k-points, spin-polarised): 94 s on 16 vCPUs (Intel Xeon).", "r²SCAN single point (16 atoms, 486 k-points, spin-polarised): 83 s on 16 vCPUs (AMD EPYC).", "Together these used 2.1 vCPU-hours."]}}